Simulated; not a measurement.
{"formula": "YRhAg2", "space_group": "P4/mmm", "property": "electric field gradients and quadrupole couplings", "method": {"name": "r²SCAN", "program": "dft", "known_error": "In our tests on 74 crystals, 83 quadrupole couplings of various elements lay typically 10% from the measured ones, and within 25% four times in five, though small ones can be far off."}, "notes": ["The gradients are for atoms at rest. Vzz is the tensor's principal value of largest size."], "caution": "Some of these results are doubtful; see the notes after them.", "structure": {"cell": {"a": 4.005, "c": 4.553}, "sites": [["Y", "1a", 0, 0, 0], ["Rh", "1c", 0.5, 0.5, 0], ["Ag", "2e", 0, 0.5, 0.5]], "relaxed_in": "r²SCAN", "starting_structure": "a calculated one from the Alexandria database"}, "values": {"sites": {"Y": {"Vzz_1e21_V_per_m2": 1.37, "asymmetry": 0.0}, "Rh": {"Vzz_1e21_V_per_m2": -9.27, "asymmetry": 0.0}, "Ag": {"Vzz_1e21_V_per_m2": -5.86, "asymmetry": 0.64, "Vzz_axis": "at right angles to c"}}}, "ground_state": {"method": "r²SCAN", "program": "dft", "energy_above_hull_meV_per_atom": 51, "magnetic_order": "none"}, "notes_on_the_results": {"notes": ["By Löwdin's projections, Ag's d orbitals hold 9.77 electrons, and dxy + dx²−y² − (dxz + dyz)/2 − dz² is −0.03, with z along the axis of Vzz. These counts move charge from anions to cations, so they compare only between sites with like neighbours, and to about 0.03 electron. A positive imbalance makes Vzz more positive, but uneven p orbitals, which aren't counted, often outweigh it.", "At Y and Rh, a coarser mesh of k-points may change the gradient by up to a quarter, or by 0.04 × 10²¹ V/m² where it is small."]}, "run_times": {"this_property": ["r²SCAN single point with electric field gradients (4 atoms, 13,328 k-points): 17 s on 16 vCPUs (AMD EPYC).", "r²SCAN single point with electric field gradients (4 atoms, 5,200 k-points): 25 s on 4 vCPUs (Intel Xeon).", "r²SCAN single point (4 atoms, 2,880 k-points): 19 s on 4 vCPUs (AMD EPYC).", "Together these used 7.5 vCPU-minutes."]}}